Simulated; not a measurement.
{"formula": "SrMg7Ag5", "space_group": "Imm2", "property": "plasma frequency and Fermi velocity", "method": {"name": "r²SCAN", "program": "The DFT code and BoltzTraP2 26.3.1", "known_error": "In our tests on 28 metals, its plasma frequencies missed the measured ones by 13% in the median and were mostly too high, most of all in the magnets Fe and FeSn, at 1.7 and 2.6 times the measured."}, "notes": ["BoltzTraP2 interpolated the bands from 13891 irreducible k-points. The sums over the Fermi surface are at 300 K, without spin–orbit coupling. The plasma frequency is Drude's, unscreened. All electrons are taken to have one mean free path λ, which isn't calculated. Correlations that make electrons heavier are left out."], "structure": {"cell": {"a": 5.654, "b": 9.897, "c": 9.788}, "sites": [["Sr", "2a", 0, 0, 0], ["Mg", "2a", 0, 0, 0.3393], ["Mg", "2a", 0, 0, 0.6455], ["Mg", "2b", 0, 0.5, 0.2657], ["Mg", "4d", 0, 0.2874, 0.4978], ["Mg", "4d", 0, 0.3492, 0.9813], ["Ag", "2b", 0, 0.5, 0.7127], ["Ag", "8e", 0.2487, 0.2542, 0.2432]], "relaxed_in": "r²SCAN", "starting_structure": "a calculated one from the Alexandria database"}, "values": {"plasma_frequency_eV": 5.12, "rms_fermi_velocity_1e5_m_per_s": 6.89, "resistivity_times_mean_free_path_1e-16_ohm_m2": 14.3, "lowest_plasma_frequency_eV": 4.94, "highest_plasma_frequency_eV": 5.32, "resistivity_times_mean_free_path_along_best_axis_1e-16_ohm_m2": 13.6, "resistivity_times_mean_free_path_along_worst_axis_1e-16_ohm_m2": 14.8}, "ground_state": {"method": "r²SCAN", "program": "dft", "energy_above_hull_meV_per_atom": 41, "magnetic_order": "none"}, "notes_on_the_results": {"notes": ["The plasma frequency is 5.32 eV along c, 5.11 along b and 4.94 along a, with a root mean square of 5.12. On their own k-mesh, these sums have 0.45 states per eV and atom at the Fermi level.", "The resistivity times λ is 13.6 × 10⁻¹⁶ Ω m² along c, 14.6 along a and 14.8 along b, with a harmonic mean of 14.3."]}, "run_times": {"this_property": ["r²SCAN single point with band energies, 34 runs (13 atoms, 160 k-points): from 15 s (bands at 51 k-points) to 2.4 min (bands at 992 k-points) on 16 vCPUs, summing to 39 min.", "BoltzTraP2, band interpolation and Boltzmann transport, 5 runs (13 atoms, 9 bands): from 5 s (51 irreducible k-points) to 37 s (2,265 irreducible k-points) on 4 vCPUs (AMD EPYC), summing to 71 s.", "BoltzTraP2, band interpolation and Boltzmann transport, 2 runs (13 atoms, 9 bands): 4.5 min (6,436 irreducible k-points) and 12 min (13,891 irreducible k-points) on 32 vCPUs (AMD EPYC).", "Together these used 19 vCPU-hours."]}}